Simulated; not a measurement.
{"formula": "Sc2Rh5BeB2", "space_group": "P4/mbm", "property": "plasma frequency and Fermi velocity", "method": {"name": "r²SCAN", "program": "The DFT code and BoltzTraP2 26.3.1", "known_error": "In our tests on 28 metals, its plasma frequencies missed the measured ones by 13% in the median and were mostly too high, most of all in the magnets Fe and FeSn, at 1.7 and 2.6 times the measured."}, "notes": ["BoltzTraP2 interpolated the bands from 3720 irreducible k-points. The sums over the Fermi surface are at 300 K, without spin–orbit coupling. The plasma frequency is Drude's, unscreened. All electrons are taken to have one mean free path λ, which isn't calculated. Correlations that make electrons heavier are left out."], "values": {"plasma_frequency_eV": 3.26, "rms_fermi_velocity_1e5_m_per_s": 3.63, "resistivity_times_mean_free_path_1e-16_ohm_m2": 18.1, "lowest_plasma_frequency_eV": 3.04, "highest_plasma_frequency_eV": 3.67, "resistivity_times_mean_free_path_along_best_axis_1e-16_ohm_m2": 14.1, "resistivity_times_mean_free_path_along_worst_axis_1e-16_ohm_m2": 21.1}, "structure": {"cell": {"a": 9.167, "c": 2.976}, "sites": [["Sc", "4g", 0.1753, 0.6753, 0], ["Rh", "2c", 0, 0.5, 0.5], ["Rh", "8j", 0.069, 0.2099, 0.5], ["Be", "2a", 0, 0, 0], ["B", "4g", 0.372, 0.872, 0]], "relaxed_in": "r²SCAN", "starting_structure": "a calculated one from the Materials Cloud three-dimensional crystals database, as copied in the data set Massive Atomic Diversity"}, "ground_state": {"method": "r²SCAN", "program": "dft", "energy_above_hull_meV_per_atom": 0, "magnetic_order": "none"}, "notes_on_the_results": {"notes": ["The plasma frequency is 3.04 eV in the ab plane and 3.67 along c, with a root mean square of 3.26. On their own k-mesh, these sums have 0.39 states per eV and atom at the Fermi level.", "The resistivity times λ is 21.1 × 10⁻¹⁶ Ω m² in the ab plane and 14.1 along c, with a harmonic mean of 18.1."]}, "run_times": {"this_property": ["r²SCAN single point with band energies, 16 runs (20 atoms, 162 k-points): from 10 s (bands at 45 k-points) to 54 s (bands at 744 k-points) on 16 vCPUs (AMD EPYC), summing to 10 min.", "BoltzTraP2, band interpolation and Boltzmann transport, 5 runs (20 atoms, 11 bands): from 3 s (45 irreducible k-points) to 22 s (1,408 irreducible k-points) on 4 vCPUs (AMD EPYC), summing to 41 s.", "BoltzTraP2, band interpolation and Boltzmann transport (20 atoms, 11 bands, 3,720 irreducible k-points): 64 s on 32 vCPUs (AMD EPYC).", "Together these used 3.3 vCPU-hours."]}}